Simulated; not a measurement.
{"formula": "CaLaGaO4", "space_group": "Pnma", "property": "Bader charges", "method": {"name": "r²SCAN, with Bader's analysis of the density", "program": "our DFT code", "known_error": "In our tests on over 100 crystals, our DFT code's and VASP's mean charges of an element differed by 0.01 e in the median, and by about 0.3 e at most, in perchlorates, where our DFT code's match a calculation with all the electrons."}, "notes": ["A Bader charge is not an oxidation state: in a salt it's usually smaller, and in an alloy it also counts how the atoms share the space.", "Our own script averages the atoms' charges, and gives any maximum of the density on a bond between two like atoms of a non-metal or metalloid to those atoms.", "The remaining notes are on the crystal's structure and ground state.", "A measured crystal that otherwise matches it is reported with a distortion to a lower symmetry, which the calculated one lacks.", "The gap in r²SCAN is typically 20 to 30% too narrow, by our tests."], "caution": "The crystal's structure or ground state is in some doubt; see the notes after the results.", "values": {"mean_charges_e": {"Ca": 1.58, "La": 2.19, "Ga": 1.85, "O": -1.4}, "mean_basin_volumes_Å3": {"Ca": 11.9, "La": 19.7, "Ga": 9.4, "O": 16.8}}, "structure": {"cell": {"a": 11.805, "b": 6.864, "c": 5.343}, "sites": [["Ca", "4a", 0, 0, 0], ["La", "4c", 0.2201, 0.25, 0.4874], ["Ga", "4c", 0.4107, 0.25, 0.9315], ["O", "4c", 0.0521, 0.25, 0.7263], ["O", "4c", 0.4098, 0.25, 0.271], ["O", "8d", 0.1611, 0.54, 0.2704]], "relaxed_in": "r²SCAN", "starting_structure": "a measured one from the Crystallography Open Database"}, "ground_state": {"method": "r²SCAN", "program": "our DFT code", "energy_above_hull_meV_per_atom": 0, "magnetic_order": "none"}, "notes_on_the_results": {"notes": ["The remaining notes are on the crystal's structure and ground state.", "The crystal's relaxation began in space group Pna2_1 with 28 atoms in the primitive cell, and ended within 0.03 Å of the higher symmetry of space group Pnma.", "Learned potentials relaxed some other structures of this formula and put them higher, and DFT didn't calculate them, so one may still be lower."]}, "run_times": {"this_property": ["Our DFT code, r²SCAN single point with Bader charges (28 atoms, 108 k-points): 25 s on 16 vCPUs (AMD EPYC)."]}}